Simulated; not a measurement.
{"formula": "InTiF6", "space_group": "P-1", "property": "refractive index and optical absorption", "method": {"name": "r²SCAN+U by independent particles, moved to HSE06's gap, without excitons, local fields, phonons or spin–orbit coupling", "program": "dft", "known_error": "We have no test on magnets, and in our tests on 54 other crystals with direct gaps over 1.2 eV, it missed the refractive index measured below the gap by 3% on average."}, "notes": ["In a magnet one shift for all transitions is crude, and those within an ion's own shell, which colour many such crystals, are missing.", "Spin–orbit coupling, which is left out, may change the gap and this spectrum.", "The onsets share the error of HSE06's gap. In our tests on 44 magnetic insulators of 3d metals, HSE06 missed the measured gap, mostly an edge of absorption, by 0.7 eV on average, and was usually too wide.", "Coordinates of k are in the reciprocal axes of the conventional cell.", "The remaining notes are on the crystal's structure and ground state.", "In our tests on five chlorides and bromides, the gap in r²SCAN with a U was up to 1.5 eV too narrow. We have tested no fluoride, whose gap may be several eV too narrow.", "r²SCAN+U can choose the wrong magnetic order, or give one to a crystal that really has none.", "A U can give moments to a compound with one d electron that really has none, as it does the metal SrVO₃, and VO₂, whose ions really pair.", "With a U, an order of the d orbitals can distort a crystal far more than it really does."], "caution": "The crystal's structure or ground state is in some doubt; see the notes after the results.", "values": {"refractive_index_at_long_wavelengths": 1.5, "electronic_permittivity": 2.24, "refractive_index_at_589_nm": 1.51, "refractive_index_at_589_nm_by_polarisation": {"at 49° from a": 1.5, "at 30° from b": 1.51, "at 11° from c": 1.52}, "birefringence_at_long_wavelengths": 0.011, "birefringence_at_589_nm": 0.012, "abbe_number": 48, "onset_of_direct_absorption_at_1_per_μm_eV": 3.19, "onset_above_band_gap_eV": 0.13, "onset_of_direct_absorption_at_10_per_μm_eV": 7.93, "direct_absorption_at_589_nm_per_μm": 0, "efficiency_of_an_ideal_solar_cell_0.5_μm_thick_by_direct_absorption_percent": 1.2}, "structure": {"cell": {"a": 5.186, "b": 5.232, "c": 5.61, "alpha": 63.3, "beta": 62.69, "gamma": 60.95}, "sites": [["In", "1a", 0, 0, 0], ["Ti", "1h", 0.5, 0.5, 0.5], ["F", "2i", 0.1274, 0.7396, 0.7493], ["F", "2i", 0.2637, 0.6277, 0.2514], ["F", "2i", 0.3813, 0.1345, 0.7393]], "relaxed_in": "r²SCAN+U (U = 1.4 eV on Ti)", "starting_structure": "a calculated one from the Alexandria database"}, "ground_state": {"method": "r²SCAN+U", "program": "dft", "energy_above_hull_meV_per_atom": 4, "magnetic_order": "ferromagnetic", "kind_of_order_is_decided_in_this_method": false}, "notes_on_the_results": {"notes": ["Every transition is moved up by 1.20 eV, which makes the least direct gap 3.09 eV, as in HSE06. The band gap in HSE06 is 3.07 eV, and without phonons nothing is absorbed between the two.", "The transition across r²SCAN+U's least direct gap, at the zone-boundary point k = (0.5, 0, 0.5), is forbidden or nearly so: its Kane energy 2|p|²/m is under 0.01 eV. No transition at that point up to 3.0 eV higher has a mean Kane energy of 1 eV.", "Some polarisation reaches 1 per μm at 3.14 eV, and each has done so by 5.26 eV. But they don't all reach it at once until 7.83 eV.", "Up to 10 eV, the mean ε₂, smoothed by 0.1 eV, has peaks of 0.17 at 4.3 eV and 2.5 at 9.0 eV.", "Sunlight (AM1.5G) offers 1.5 mA/cm² above the band gap of 3.07 eV, of which a film 500 nm thick on a mirror, with no reflection at its front, absorbs 0.5. With only the radiative loss of a perfect absorber with that gap, a film's efficiency would be 1.2%.", "The remaining notes are on the crystal's structure and ground state.", "The crystal's relaxation began in space group R-3 with 8 atoms in the primitive cell, and didn't keep that symmetry.", "The magnetic order is undecided, since the lowest states are too close to rank with confidence.", "The gap depends on the order: in r²SCAN+U and on the same k-points, another state, with opposed spins and no net moment, has a gap that is 0.14 eV wider."]}, "run_times": {"this_property": ["HSE06 single point (8 atoms, 4×4×4 k-mesh, spin-polarised): 22 s on 16 vCPUs (AMD EPYC).", "r²SCAN+U single point with independent-particle optics (8 atoms, 392 k-points, 64 bands, k·p interpolation between the k-points, spin-polarised): 48 s on 16 vCPUs (AMD EPYC).", "r²SCAN+U single point with independent-particle optics (8 atoms, 392 k-points, 1 k-point for the optics, 18 empty bands, spin-polarised): 39 s on 16 vCPUs (AMD EPYC).", "Together these used 29 vCPU-minutes."]}}